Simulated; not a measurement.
{"formula": "Sc4CCl6", "space_group": "Pbam", "property": "band gap", "method": {"name": "HSE06, without phonons or spin–orbit coupling", "program": "dft", "known_error": "In our tests HSE06 closed several narrow gaps, of up to 0.3 eV, and an optical one of 0.75 eV. A zero can also be false where the real crystal has a lower symmetry."}, "notes": ["The calculation keeps the crystal's symmetry, so it could miss a gap that needs orbitals or charges to order, or atoms to pair."], "structure": {"cell": {"a": 11.87, "b": 11.988, "c": 3.531}, "sites": [["Sc", "4g", 0.1309, 0.1367, 0], ["Sc", "4h", 0.0938, 0.9119, 0.5], ["C", "2a", 0, 0, 0], ["Cl", "4g", 0.213, 0.8005, 0], ["Cl", "4h", 0.0369, 0.2589, 0.5], ["Cl", "4h", 0.2409, 0.5503, 0.5]], "relaxed_in": "r²SCAN", "starting_structure": "a guess, made by putting other elements into another crystal's structure, and relaxing or resizing it with learned potentials"}, "values": {"band_gap_eV": 0.0}, "ground_state": {"method": "r²SCAN", "program": "dft", "energy_above_hull_meV_per_atom": 0, "band_gap_eV": 0.0, "magnetic_order": "none"}, "run_times": {"this_property": ["HSE06 single point with band energies (22 atoms, 32 k-points, bands at 5 k-points): 27 s on 32 vCPUs (AMD EPYC)."]}}